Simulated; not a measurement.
{"series": "XPS lines: F at the O vacancy of amorphous In₃GaZn₂O₈ in a stack of amorphous HfO₂ on amorphous In₃GaZn₂O₈, by its depth at interface 1, amorphous In₃GaZn₂O₈ under amorphous HfO₂", "what_changes": "its depth, and with it the local bonds and strain, which differ from site to site. The atom with the hole differs too, as each member says", "about": "These values are gathered from the members' own records, and the series may have further members that aren't given here. A pair of members is compared in the methods that have both. The methods disagree on it if two put it in opposite orders, each by more than any stated margin, and it's otherwise too close to tell if one is within that margin. Signs are counted likewise. A percentage is null where the mean size is within the margin. Agreement between methods doesn't show that they're right.", "quantities": [{"quantity": "the added atom's F 1s binding energy from the valence edge of amorphous In₃GaZn₂O₈, in eV, with the defect in charge +1", "methods_and_checks": ["XPS binding energies by ΔSCF in VASP 6.6.1, with plane waves to 420 eV and PAW potentials, in the screened hybrid HSE06, the meta-GGA r²SCAN and the GGA PBEsol, each self-consistent. A binding energy is the total energy with one core electron taken from one atom, less the ground state's, with the atoms held. The valence electrons relax about the hole. The hole is spherical and has no spin, and the other core electrons are frozen, so there are no multiplets, spin–orbit splittings, satellites or widths. The structures were relaxed beforehand in our DFT code's HSE06. The runs have the one k-point (¼, ¼, ¼). The electron leaves the cell, and the hole's periodic images are removed by this study's own solution of Komsa and Pasquarello's model, with the layers' calculated optical permittivities. That leaves a lone hole at its nearest interface, with the thick layer on each side going on for ever, and with any layer of under 8.5 Å between them as it is. No layer has free carriers. The defect has the lowest form that a search found near its site, from starts that were built by rule or proposed by learned potentials. It's named as it was built, and its bonds show what it became. Only a few of the added and near atoms have a hole. Most near ones were picked for a bond to an added atom or for the largest change of their potential in our DFT code, so they aren't typical. Each charge has the spin that a search for lower electronic states found in our DFT code, and keeps it with the hole. Of the charges that stayed at the defect, those given are up to three that HSE06 has lowest as the Fermi level crosses the upper half of the gap of amorphous In₃GaZn₂O₈, with the one at its top, and the neutral one of a bare O vacancy. None under −4 was tried, and those over +4 only for some impurities and added protons. The defect's own images are removed by that model too, with static permittivities, and its cell is lined up with the clean stack at the far atoms. Each binding energy is calculated as a difference from the same line in a gas, and put on an absolute scale by the measured F 1s at 694.23 eV in HF (as given in Huang, J. Chem. Theory Comput., 20, 7990, 2024). A shift uses no measured value. The valence edge of amorphous In₃GaZn₂O₈ is its bulk's, at the layer's middle in the clean stack, in each functional's own bands, and a crystal's includes spin–orbit coupling. Its distance from this cell's last filled level is our DFT code's, with r²SCAN's for PBEsol. A measurement from the Fermi level is higher by that level's height over the edge. Against measurements, this study's HSE06 values (r²SCAN's at metals) were off on average by 0.32 eV (28.4%) in 55 shifts of atoms at interfaces or defects (with the right sign in 50 of the 51 of 0.3 eV or more), 0.33 eV (12.1%) in 16 shifts between layers (with the right sign in 16 of the 16 of 0.3 eV or more) and 0.42 eV (42% of a typical shift of 1 eV) in 38 lines counted from another element's or from a metal's Fermi level. Our marks are 25% with nine right signs in ten for each of the first two groups, and 0.5 eV for the third. By those, the first misses. Without GeO₂'s values, whose miss led us to change Ge's PAW file, the first group was 0.29 eV (26.6%) off, and the first misses. 49 more measured values have no calculated one. A measured peak's assignment to a bonding is itself often inferred, and some were measured on another shell, as Ga's and Ge's 3d. As a test of the frozen core, HSE06's shifts between gas molecules were set against all-electron ΔSCF in PySCF: F 1s was, on average over 9 shifts, 0.05 eV (3%) off, mostly too large. Each value is one atom's, in one small model, and atoms of one bonding differ by a few tenths of an eV in a glass. The core is frozen but for the hole."], "members": [{"member": "a vacancy of O, with F (built at O257), 0.6 Å into the amorphous In₃GaZn₂O₈ from interface 1: F261, added, with bonds to one Ga, one Hf and one Zn", "note": "With the defect in charge +1, 5 bonds beyond the defect's own atoms have formed or broken, so the changes include a rearrangement of the stack.", "HSE06": 683.29, "r²SCAN": 684.18, "PBEsol": 684.27}, {"member": "a vacancy of O, with F (built at O227), 2.8 Å into the amorphous In₃GaZn₂O₈ from interface 1: F261, added, with bonds to two In and one Ga", "HSE06": 682.95, "r²SCAN": 683.87, "PBEsol": 683.93}], "agreement": {"margin": 0.1, "all methods": {"on_each_member's_sign": {"agree": 2, "disagree": 0}, "on_each_pair's_order": {"agree": 1, "disagree": 0}}, "r²SCAN against HSE06": {"on_each_member's_sign": {"agree": 2, "disagree": 0}, "on_each_pair's_order": {"agree": 1, "disagree": 0}, "mean_difference": 0.905, "mean_absolute_difference_as_percent_of_the_mean_size": 0.1, "mean_absolute_difference_in_changes_between_members_as_percent_of_their_mean_size": 8.8}, "PBEsol against HSE06": {"on_each_member's_sign": {"agree": 2, "disagree": 0}, "on_each_pair's_order": {"agree": 1, "disagree": 0}, "mean_difference": 0.98, "mean_absolute_difference_as_percent_of_the_mean_size": 0.1, "mean_absolute_difference_in_changes_between_members_as_percent_of_their_mean_size": 0.0}}}, {"quantity": "the change that the defect makes in an atom's O 1s binding energy, in eV, with the defect in charge +1", "methods_and_checks": ["XPS binding energies by ΔSCF in VASP 6.6.1, with plane waves to 420 eV and PAW potentials, in the screened hybrid HSE06, the meta-GGA r²SCAN and the GGA PBEsol, each self-consistent. A binding energy is the total energy with one core electron taken from one atom, less the ground state's, with the atoms held. The valence electrons relax about the hole. The hole is spherical and has no spin, and the other core electrons are frozen, so there are no multiplets, spin–orbit splittings, satellites or widths. The structures were relaxed beforehand in our DFT code's HSE06. The runs have the one k-point (¼, ¼, ¼). The electron leaves the cell, and the hole's periodic images are removed by this study's own solution of Komsa and Pasquarello's model, with the layers' calculated optical permittivities. That leaves a lone hole at its nearest interface, with the thick layer on each side going on for ever, and with any layer of under 8.5 Å between them as it is. No layer has free carriers. The defect has the lowest form that a search found near its site, from starts that were built by rule or proposed by learned potentials. It's named as it was built, and its bonds show what it became. Only a few of the added and near atoms have a hole. Most near ones were picked for a bond to an added atom or for the largest change of their potential in our DFT code, so they aren't typical. Each charge has the spin that a search for lower electronic states found in our DFT code, and keeps it with the hole. Of the charges that stayed at the defect, those given are up to three that HSE06 has lowest as the Fermi level crosses the upper half of the gap of amorphous In₃GaZn₂O₈, with the one at its top, and the neutral one of a bare O vacancy. None under −4 was tried, and those over +4 only for some impurities and added protons. The defect's own images are removed by that model too, with static permittivities, and its cell is lined up with the clean stack at the far atoms. Each binding energy is calculated as a difference from the same line in a gas, and put on an absolute scale by the measured O 1s at 539.9 eV in H₂O (as given in Huang, J. Chem. Theory Comput., 20, 7990, 2024). A shift uses no measured value. The valence edge of amorphous In₃GaZn₂O₈ is its bulk's, at the layer's middle in the clean stack, in each functional's own bands, and a crystal's includes spin–orbit coupling. Its distance from this cell's last filled level is our DFT code's, with r²SCAN's for PBEsol. A measurement from the Fermi level is higher by that level's height over the edge. Against measurements, this study's HSE06 values (r²SCAN's at metals) were off on average by 0.32 eV (28.4%) in 55 shifts of atoms at interfaces or defects (with the right sign in 50 of the 51 of 0.3 eV or more), 0.33 eV (12.1%) in 16 shifts between layers (with the right sign in 16 of the 16 of 0.3 eV or more) and 0.42 eV (42% of a typical shift of 1 eV) in 38 lines counted from another element's or from a metal's Fermi level. Our marks are 25% with nine right signs in ten for each of the first two groups, and 0.5 eV for the third. By those, the first misses. Without GeO₂'s values, whose miss led us to change Ge's PAW file, the first group was 0.29 eV (26.6%) off, and the first misses. 49 more measured values have no calculated one. A measured peak's assignment to a bonding is itself often inferred, and some were measured on another shell, as Ga's and Ge's 3d. Of the shifts in the first two groups, O's 12 were 0.50 eV (32.1%) off. As a test of the frozen core, HSE06's shifts between gas molecules were set against all-electron ΔSCF in PySCF: O 1s was, on average over 15 shifts, 0.02 eV (1%) off. Each value is one atom's, in one small model, and atoms of one bonding differ by a few tenths of an eV in a glass. The core is frozen but for the hole."], "members": [{"member": "a vacancy of O, with F (built at O257), 0.6 Å into the amorphous In₃GaZn₂O₈ from interface 1: O191, 3.0 Å from the defect's centre, with bonds to one Ga, one In and one Zn", "note": "With the defect in charge +1, 5 bonds beyond the defect's own atoms have formed or broken, so the changes include a rearrangement of the stack.", "HSE06": -0.4, "r²SCAN": -0.38, "PBEsol": -0.4}, {"member": "a vacancy of O, with F (built at O227), 2.8 Å into the amorphous In₃GaZn₂O₈ from interface 1: O112, 2.5 Å from the defect's centre, with bonds to three Ga and one Zn", "HSE06": 0.74, "r²SCAN": 0.7, "PBEsol": 0.63}], "agreement": {"margin": 0.1, "all methods": {"on_each_member's_sign": {"agree": 2, "disagree": 0}, "on_each_pair's_order": {"agree": 1, "disagree": 0}}, "r²SCAN against HSE06": {"on_each_member's_sign": {"agree": 2, "disagree": 0}, "on_each_pair's_order": {"agree": 1, "disagree": 0}, "mean_difference": -0.01, "mean_absolute_difference_as_percent_of_the_mean_size": 5.3, "mean_absolute_difference_in_changes_between_members_as_percent_of_their_mean_size": 5.3}, "PBEsol against HSE06": {"on_each_member's_sign": {"agree": 2, "disagree": 0}, "on_each_pair's_order": {"agree": 1, "disagree": 0}, "mean_difference": -0.055, "mean_absolute_difference_as_percent_of_the_mean_size": 9.6, "mean_absolute_difference_in_changes_between_members_as_percent_of_their_mean_size": 9.6}}}]}